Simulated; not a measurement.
{"formula": "BaCdSbF", "space_group": "P4/nmm", "property": "effective masses", "method": {"name": "r²SCAN+rVV10 without spin–orbit coupling or phonons, as the bare bands' conductivity masses, averaged over each edge's carriers at 300 K", "program": "The DFT code and BoltzTraP2 26.3.1", "known_error": "In our tests against HSE06 with spin–orbit coupling, r²SCAN's mean masses were 8% off for the electrons of 12 semiconductors and 13% off for the holes of nine, which were mostly too light."}, "notes": ["A carrier's mass is the harmonic mean over directions.", "The distance to the next band is the least at one k-point, among the states within 0.1 eV of the edge.", "Spin–orbit coupling on its heavy atoms can change the masses markedly.", "Spin–orbit coupling splits a degenerate valence top, and can make the holes' density-of-states mass lighter.", "Values are capped at 50 mₑ. A heavier mass is only rough, and the interpolation's noise can make it far too light.", "The remaining notes are on the crystal's structure and ground state.", "Without spin–orbit coupling, a narrow gap in r²SCAN+rVV10 of a compound of Sb, Te, Hg or Tl can be too wide as well as too narrow.", "With spin–orbit coupling a gap in r²SCAN+rVV10 is usually too narrow, so it needn't be nearer the real one than the gap without."], "structure": {"origin_choice": 2, "cell": {"a": 4.595, "c": 9.659}, "sites": [["Ba", "2c", 0.25, 0.25, 0.3601], ["Cd", "2a", 0.75, 0.25, 0], ["Sb", "2c", 0.25, 0.25, 0.8126], ["F", "2b", 0.75, 0.25, 0.5]], "relaxed_in": "r²SCAN+rVV10", "starting_structure": "a measured one from the Crystallography Open Database"}, "values": {"electron_mass_mₑ": 0.21, "electron_masses_by_direction_mₑ": {"in the ab plane": 0.14, "along c": 2.8}, "electron_density_of_states_mass_mₑ": 0.35, "effective_density_of_conduction_states_at_300_K_per_cm3": 5.3e+18, "conduction_bottom_at": "Γ", "distance_to_the_next_conduction_band_eV": 1.16, "hole_mass_mₑ": 0.47, "hole_masses_by_direction_mₑ": {"in the ab plane": 0.31, "along c": "over 50"}, "hole_density_of_states_mass_mₑ": 2.4, "effective_density_of_valence_states_at_300_K_per_cm3": 9.3e+19, "valence_top_at": "Γ", "distance_to_the_next_valence_band_eV": 0.0}, "ground_state": {"method": "r²SCAN+rVV10", "program": "dft", "energy_above_hull_meV_per_atom": 0, "magnetic_order": "none"}, "notes_on_the_results": {"notes": ["Holes, whose edge lies at Γ: 0.31 mₑ in the ab plane and 73 along c, with a harmonic mean of 0.47. Their density-of-states mass, with all bands and valleys, is 2.40 mₑ. Two bands meet at the edge."]}, "run_times": {"this_property": ["r²SCAN+rVV10 single point with band energies, 2 runs (8 atoms, 100 k-points): 12 s (bands at 1 k-point) and 14 s (bands at 40 k-points) on 4 vCPUs (AMD EPYC).", "r²SCAN+rVV10 single point with band energies, 5 runs (8 atoms, 100 k-points): from 9 s (bands at 320 k-points) to 12 s (bands at 248 k-points) on 16 vCPUs (AMD EPYC), summing to 52 s.", "BoltzTraP2, band interpolation and Boltzmann transport (8 atoms, 3 bands, 625 irreducible k-points): 20 s on 4 vCPUs (Intel Xeon).", "Together these used 17 vCPU-minutes."]}}